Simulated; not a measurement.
{"formula": "Y2Pd3Al5", "space_group": "Ibam", "property": "optical response and colour of a metal", "method": {"name": "r²SCAN", "program": "dft", "known_error": "In our tests on 21 metals, its reflectance near 633 nm missed the measured one by 4 percentage points in the median, but by 19 to 28 in copper, TiN and AuAl₂, and in an earlier test by 38 in VN."}, "notes": ["The spectrum is that of independent particles, without local fields or spin–orbit coupling. The free electrons' damping isn't calculated, but taken as 0.1 eV. The transitions between bands are smeared by 0.1 eV, and their lifetimes, which would smooth peaks and dips, are left out.", "A reflectance is a flat surface's at normal incidence, and the colour is that of its mirror reflection in daylight. They and ε are means over polarisations. The film is free-standing and has that mean ε, and the sunlight is AM1.5G. The sphere is far smaller than the wavelength, and a value for a range is a mean over photon energy. The dip is the lowest clear local minimum from 390 to 750 nm, and its place is only rough.", "The lowest plasmon is taken as the first energy at which ε₁ rises through zero with an ε₂ under 2, or under 5 if that zero is sharp. The strongest peak of energy loss can lie far higher. Over 8 eV ε₁ often grazes zero, so the plasmon can be many eV wide, and another zero could have counted. Its energy hasn't been tested against measurement."], "values": {"unscreened_plasma_energy_of_free_electrons_eV": 2.59, "least_unscreened_plasma_energy_over_polarisations_eV": 2.12, "polarisation_of_plasmon_and_onset": "along c", "lowest_plasmon_eV": 14.71, "interband_onset_eV": null, "reflectance_percent": {"450 nm": 42, "550 nm": 50, "633 nm": 53, "650 nm": 54}, "permittivity_at_633_nm": {"ε1": -2.2, "ε2": 14}, "dip_in_reflectance": {"wavelength_nm": 460, "reflectance_percent": 42}, "interband_ε2": {"0.5 eV": 65, "0.75 eV": 56, "1 eV": 47, "1.25 eV": 29, "1.5 eV": 21, "2 eV": 14, "3 eV": 13, "5 eV": 8.6}, "plasmonic_quality_−ε1/ε2_at_633_nm": 0.15, "colour_CIELAB": {"L*": 76, "a*": 0, "b*": 7, "C*": 7}, "sunlight_absorbed_by_an_opaque_piece_percent": 43, "daylight_through_a_10_nm_film_percent": 32, "width_of_hyperbolic_range_eV": 0.0, "absorption_of_a_small_sphere_in_water_um2_per_um3": {"400 to 700 nm": 19, "700 to 1350 nm": 5.7}, "mean_interband_ε2_from_800_to_2500_nm": 42}, "structure": {"cell": {"a": 10.222, "b": 12.674, "c": 5.684}, "sites": [["Y", "8j", 0.2225, 0.3547, 0], ["Pd", "4a", 0, 0, 0.25], ["Pd", "8j", 0.0953, 0.6431, 0], ["Al", "4b", 0.5, 0, 0.25], ["Al", "8g", 0, 0.2091, 0.25], ["Al", "8j", 0.17, 0.0923, 0]], "relaxed_in": "r²SCAN", "starting_structure": "a calculated one from the Alexandria database"}, "ground_state": {"method": "r²SCAN", "program": "dft", "energy_above_hull_meV_per_atom": 42, "magnetic_order": "none"}, "notes_on_the_results": {"notes": ["The free electrons' plasma energy is 2.59 eV (2.1 along a, 2.2 along b and 3.3 along c). The plasmon is given for light polarised along c, where the crystal conducts best. That polarisation's ε₁ first rises through zero at 0.60 eV, but with an ε₂ of 68 that is too damped to count as a plasmon. The lowest zero that is sharp, or has little loss, is the plasmon at 14.71 eV.", "For light polarised along c, the ε₂ of the transitions between bands is already over 1 at 0.3 eV, the lowest energy that is looked at, so no onset is given. A clear window, in which it stays under 1 just above the plasmon, is looked for only where the plasmon lies under 5 eV.", "At 633 nm, by axis, ε is 0.03 + 15i along a, 1.5 + 14i along b and −8.1 + 13i along c. Depending on the polarisation, it reflects 49% along a, 47% along b and 62% along c, a contrast of 15 points.", "The absorption of a small sphere of it in water has no strong, clear peak between 0.5 and 5 eV, but rises to 64 μm² per μm³ by 5 eV. The sphere's plasmon needs ε₁ near −3.5 and a small ε₂.", "From 1.86 eV to 2.71 eV, ε₁ is negative for one polarisation and positive for another, and that is the widest of several such stretches. But to count as hyperbolic it has to be larger in size than ε₂ in both, and no such range is 0.05 eV wide. Within that stretch it comes nearest at 2.32 eV, where ε is −0.07 + 15i along a, 2.8 + 14i along b and −4.1 + 10i along c."]}, "run_times": {"this_property": ["r²SCAN single point with independent-particle optics (20 atoms, 192 k-points, 96-point k-mesh for the optics, 250 bands, k·p interpolation between the k-points): 62 s on 16 vCPUs (AMD EPYC)."]}}